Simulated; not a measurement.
{"formula": "SrTe3O8", "space_group": "P4_2/m", "property": "point defect", "of": {"defect": "Te vacancy", "site": ["Te", "4j", 0.436, 0.2169, 0]}, "method": {"name": "r²SCAN supercell at one k-point, searched from several starting structures in PBEsol, corrected for its size, and set against HSE06's band edges", "program": "VASP 6.6.1, with our DFT code for the band edges and the permittivity, and pydefect 0.10.1 for the correction", "known_error": "Seven anion vacancies' levels were 0.6 eV from measured ones on average; formation energies were 0.5 eV off for Schottky and Frenkel pairs, nearly all in halides, and a like calculation of neutral oxygen vacancies was 0.8 eV off."}, "notes": ["Charges from +4 to −4 were calculated, in a supercell of 48 atoms whose images lie 9.6 Å apart. There, at one mean-value k-point, away from Γ, VASP relaxed 30 defect structures with PBEsol, and then, with r²SCAN, the best at each charge that the defect held. A relaxation stops, often at its first step in the second functional, once it is predicted to gain under 4 meV more in the first or 8 meV in the second, and that gain is counted. One that runs out of steps may have up to 50 meV left. The size correction (after Kumagai and Oba) uses a static permittivity of 19 to 30 by axis.", "The remaining notes are on the crystal's structure and ground state.", "The gap in r²SCAN is typically 20 to 30% too narrow, by our tests."], "caution": "Some of these results are doubtful; see the notes after them.", "structure": {"cell": {"a": 6.87, "c": 6.776}, "sites": [["Sr", "2e", 0, 0, 0.25], ["Te", "2c", 0, 0.5, 0], ["Te", "4j", 0.436, 0.2169, 0], ["O", "4j", 0.119, 0.2453, 0], ["O", "4j", 0.3231, 0.9541, 0], ["O", "8k", 0.1852, 0.5901, 0.1947]], "relaxed_in": "r²SCAN", "starting_structure": "a measured one from the Crystallography Open Database"}, "values": {"host_band_gap_eV": 3.72, "stable_charges": [-1, -2, -3, -4], "further_charges_may_be_stable": true, "transition_levels": [{"charges": "-1/-2", "above_valence_band_eV": 1.14, "below_conduction_band_eV": 2.58}, {"charges": "-2/-3", "above_valence_band_eV": 1.69, "below_conduction_band_eV": 2.04}, {"charges": "-3/-4", "above_valence_band_eV": 1.78, "below_conduction_band_eV": 1.94}], "formation_energy_with_fermi_level_at_valence_band_top_eV": {"-1": 7.22, "-2": 8.36, "-3": 10.04, "-4": 11.83}, "formation_energy_with_fermi_level_in_mid_gap_eV": 4.38, "growth_for_these_energies": {"favours_the_defect": "most", "chemical_potentials_from_elements_at_0_K_eV": {"Te": -1.12}, "in_equilibrium_with": ["O₂ gas at 1000 K and 1 bar", "solid SrTeO₄ from the Materials Project"]}, "opposite_growth": {"chemical_potentials_from_elements_at_0_K_eV": {"Te": -0.63}, "in_equilibrium_with": ["solid TeO₂ from the Materials Project", "solid SrTe₂O₅ (structure by analogy)"], "adds_to_formation_energy_eV": 0.49}, "unpaired_electrons": {"-1": 1, "-2": 0, "-3": 1, "-4": 0}}, "ground_state": {"method": "r²SCAN", "program": "our DFT code", "energy_above_hull_meV_per_atom": 0, "magnetic_order": "none"}, "notes_on_the_results": {"notes": ["Aligned by the mean electrostatic potential, HSE06's valence-band top lies 0.51 eV below r²SCAN's, and its conduction-band bottom 0.28 eV above r²SCAN's, whose gap is 2.93 eV with the supercell's settings. These values leave out spin–orbit coupling, which narrows the ground state's gap by 0.03 eV. Unless it is said below, a deep level stays put while those edges move, so its depth changes by that edge's shift.", "At a charge of −1, with one unpaired electron and 84% of the atoms' spin on two O, one O atom nearby moves 2.0 Å, into the empty site, and then has 1 O at 1.33 Å, and 5 atoms have between them formed 1 O–O bond of 1.33 Å, 1 O–Te bond of 2.13 Å and 1 Te–Te bond of 3.14 Å. At a charge of +1, with one unpaired electron and 89% of the atoms' spin on two O, one O atom nearby moves 2.0 Å, into the empty site, and then has 1 O at 1.33 Å, while one other O atom moves 1.0 Å, and 4 atoms have between them formed 2 O–O bonds of 1.33 to 1.45 Å. At a charge of −2, one Te atom nearby moves 1.6 Å, to lie between two empty sites, and then has 6 O at 1.81 to 2.19 Å. At a charge of −3, with one unpaired electron and 61% of the atoms' spin on two O and one Te, its 5 nearest O (at first 1.96 to 2.19 Å away) move about 0.2 Å outwards. At a charge of +3, with one unpaired electron and 85% of the atoms' spin on two O, one O atom nearby moves 2.5 Å, into the empty site, and then has 1 O at 1.25 Å, and 5 atoms have between them formed 3 O–O bonds of 1.25 to 1.54 Å.", "At a charge of 0 it or the atoms near it can rearrange, but the best such structure that was found misses being stable by 0.04 eV where it comes nearest: one O atom nearby moves 1.9 Å, into the empty site, and then has 2 O at 1.42 to 1.50 Å, and 6 atoms have between them formed 2 O–O bonds of 1.42 to 1.50 Å, 1 O–Te bond of 2.09 Å and 1 Te–Te bond of 3.10 Å.", "The following capture's numbers are only for information, and aren't settled, since its level may in truth be shallow. At a charge of −3 the defect can capture an electron from the conduction-band bottom, which frees 1.94 eV. The atoms then move, by 3.2 amu^½ Å in mass-weighted distance, and give 0.93 eV to phonons, so the emission peaks at 1.01 eV. Of that relaxation, 0.30 eV is the correction for the cell's size, mostly for the ions' polarisation beyond it. The motion and its forces are only those within the cell. By the forces that set off that motion, the phonons' mean energy is 59 meV, and so the Huang–Rhys factor is 16. That makes the band 0.55 eV wide at half its height in the cold, and 0.61 eV at 300 K. The two states' parabolas cross 0.27 eV up, which is the classical barrier to capture without light. Any error in HSE06's gap passes into these energies.", "It didn't settle on every site, so a lower one may have been missed.", "At a charge of +1, but for the move of the valence-band top to HSE06's, holes are bound hardly more deeply than in the perfect crystal, if at all, and may lie on the host. So that charge isn't counted. A separate search, for the crystal's doping limits, found this defect lower, with a formation energy at the valence-band top of 17.78 eV at a charge of −6, though perhaps on another site. So a stable charge or a level may be missing or wrong here. Whether a charge more positive than −1 is stable isn't known, since that turns on an energy that this method can't give.", "These numbers aren't settled, and are only for information. With the Fermi level at the valence-band top, the formation energy came out at 3.88 eV at a charge of +4, 4.14 eV at +3, 4.80 eV at +2, 5.30 eV at +1 and 6.29 eV at 0. Counted from the valence-band top, the runs put the level (+4/+3) at 0.26 eV, the level (+3/+1) at 0.58 eV and the level (+1/−1) at 0.96 eV.", "O₂ is taken as no richer than at 1000 K and 1 bar, and all else is at 0 K. With the Fermi level less than 0.77 eV below the conduction-band bottom its energy is below zero, so it would form until it had pushed the Fermi level back.", "The size correction reaches 3.8 eV, so the energy at a charge of −2, −3 and −4 is less sure. The depth of the level (−3/−4) is nearly all the valence-band top's move to HSE06's and the size correction, so it may in truth be shallow. The charge −3 is stable by only 0.05 eV, which is within this method's error, so it may not be stable at all. Its structure at a charge of −4 isn't described here, and may differ by bonds that are broken or made. Only the nearest neighbours are listed, so longer bonds may be left out. HSE06 often makes so wide a gap too narrow, by a few tenths of an eV or, in the widest, by over 2 eV, so levels may lie further from one edge or both than is given, and one just inside the true gap may be missed. The edges' error also passes into the formation energies of charged states, and of those with a shallow or localised carrier."]}, "run_times": {"this_property": ["Our DFT code, r²SCAN single point (24 atoms, 36 k-points): 11 s on 4 vCPUs (Intel Xeon).", "Our DFT code, HSE06 single point with band energies (24 atoms, 36 k-points, bands at 1 k-point): 76 s on 16 vCPUs (AMD EPYC).", "Our DFT code, r²SCAN single point with band energies (24 atoms, 54 k-points, bands at 4 k-points): 13 s on 4 vCPUs (AMD EPYC).", "Our DFT code, r²SCAN DFPT Γ-point phonons, permittivity and Born charges with their ground state (24 atoms, 36 k-points, further k-points of its own for the field's response): 92 s on 16 vCPUs (AMD EPYC).", "pydefect, finite-size charge corrections, 36 runs: 2 to 3 s each on 4 vCPUs (AMD EPYC), summing to 87 s.", "Its runs, timed or not, include those on the perfect crystal, and any on an element, but not those behind its hull of competing phases."]}}